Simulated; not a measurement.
{"material": "amorphous Ti₀.₇Ta₀.₃O₂.₁₅ on GaN", "family": "amorphous insulators on GaN and silicon carbide", "design": {"channel": "GaN", "host": "Ti", "guest": "Ta", "share": 0.3, "nitrogen": 0}, "what": "one periodic stack of amorphous Ti₀.₇Ta₀.₃O₂.₁₅ and GaN(0001), with two interfaces", "formula": "Ga120Ta10Ti24H18N120O82", "method": "Quenched from the melt with the learned potential PET-MAD, and partly relaxed in r²SCAN with the channel's inner planes held. The barriers use this stack's line-up, HSE06 edges for the channel, and dielectric-dependent PBE0 edges for the vibrating glass. The channel is two mirrored halves, whose backs are capped with hydrogen and face each other across a gap.", "check_against_measurements": {"summary": "Barriers for holes were compared with 18 photoemission values from three groups, mostly of simple oxides on GaN. A change of insulator within one group's values was 0.63 eV off, against 1.03 eV for predicting no change, but among the metal oxides alone it was hardly better than predicting no change. Barriers for electrons failed the same check (1.6 eV off, no better than no change), and oxynitrides, the interface's own dipole and the other properties are unchecked.", "properties": {"barrier for holes": {"bar": "missed, with an error in a change of 0.63 eV, where 0.5 was allowed and predicting no change gives 1.03", "least_change_taken_as_resolved": "0.65 eV"}}, "failed": {"barrier for electrons": "an error in a change of 1.63 eV, against a bar of 0.50 and 1.60 for predicting no change"}}, "known_limit": "Against 12 measured cases on GaN and SiC, ten of this method's conduction edges were within about 0.8 eV, as often high as low. MgO's was about 3 eV too low, and that of an oxide of Al and Ti 1.5 eV too high. So a change in the barrier for electrons between insulators was no better than predicting none.", "caveats": ["By our own rule, a cell is partly crystallised if its cations' strongest Bragg peak is over half a perfect crystal's. Glassy ones have 0.15 to 0.4 of it, and some lie between.", "The hybrid's gaps of these glasses can miss those of real films by about 2 eV either way. Silica's is 9.9 eV against a measured 8.9 (Afanas'ev and Stesmans, 2000), and MgO's barriers on GaN are 2.3 eV for holes and 0.1 for electrons, against a measured 1.2 and 2.8 (Supardan and colleagues, 2019)."], "against_photoemission": "This very pair wasn't compared. In the check's TiO₂ on GaN, the insulator's conduction edge over the channel's valence edge is 0.53 eV above one group's measured value, and the barrier for holes is 0.34 eV above one group's measured value. This design may miss by another amount.", "quench_ps": 13.8, "partly_crystallised": false, "strongest_bragg_peak_of_the_cations": 0.389, "barriers_ev": {"electrons": 0.858, "holes": 0.865}, "r2scan_gap_at_one_k_point_ev": 2.429, "largest_force_left_ev_angstrom": 0.123, "structure_from_learned_potential": {"lattice_angstrom": [[9.567, 5.524, 0.0], [-9.567, 5.524, 0.0], [0.0, 0.0, 45.743]], "sites_fractional": [["Ga", 0.997, 0.5024, 0.6127], ["Ga", 0.165, 0.8361, 0.6129], ["Ga", 0.0058, 0.0048, 0.616], ["Ga", 0.1599, 0.3346, 0.6133], ["Ga", 0.3311, 0.6705, 0.6115], ["Ga", 0.335, 0.1691, 0.6125], ["Ga", 0.4967, 0.501, 0.6127], ["Ga", 0.6655, 0.8335, 0.6136], ["Ga", 0.4974, 0.9998, 0.6133], ["Ga", 0.6634, 0.3307, 0.6129], ["Ga", 0.8317, 0.6655, 0.6119], ["Ga", 0.8318, 0.1685, 0.6132], ["N", 0.1636, 0.6686, 0.5989], ["N", 0.3319, 0.0005, 0.599], ["N", 0.1672, 0.1707, 0.5997], ["N", 0.3292, 0.5009, 0.5995], ["N", 0.5009, 0.8357, 0.5986], ["N", 0.4996, 0.3368, 0.5992], ["N", 0.6651, 0.6666, 0.5994], ["N", 0.836, 0.0012, 0.6016], ["N", 0.664, 0.1637, 0.5988], ["N", 0.8292, 0.4972, 0.5987], ["N", 0.9987, 0.837, 0.5996], ["N", 0.9946, 0.3351, 0.5983], ["Ga", 0.166, 0.6668, 0.5563], ["Ga", 0.3334, 0.9999, 0.5565], ["Ga", 0.1663, 0.167, 0.557], ["Ga", 0.3325, 0.4997, 0.5567], ["Ga", 0.5006, 0.8342, 0.5564], ["Ga", 0.5002, 0.3338, 0.5565], ["Ga", 0.6665, 0.6666, 0.5566], ["Ga", 0.8343, 0.0003, 0.5576], ["Ga", 0.6664, 0.1661, 0.5565], ["Ga", 0.8328, 0.4991, 0.5564], ["Ga", 0.0002, 0.8346, 0.5569], ["Ga", 0.9991, 0.3336, 0.5563], ["N", 0.0, 0.5, 0.5426], ["N", 0.1667, 0.8333, 0.5426], ["N", 0.0, 0.0, 0.5426], ["N", 0.1667, 0.3333, 0.5426], ["N", 0.3333, 0.6667, 0.5426], ["N", 0.3333, 0.1667, 0.5426], ["N", 0.5, 0.5, 0.5426], ["N", 0.6667, 0.8333, 0.5426], ["N", 0.5, 0.0, 0.5426], ["N", 0.6667, 0.3333, 0.5426], ["N", 0.8333, 0.6667, 0.5426], ["N", 0.8333, 0.1667, 0.5426], ["Ga", 0.0, 0.5, 0.4998], ["Ga", 0.1667, 0.8333, 0.4998], ["Ga", 0.0, 0.0, 0.4998], ["Ga", 0.1667, 0.3333, 0.4998], ["Ga", 0.3333, 0.6667, 0.4998], ["Ga", 0.3333, 0.1667, 0.4998], ["Ga", 0.5, 0.5, 0.4998], ["Ga", 0.6667, 0.8333, 0.4998], ["Ga", 0.5, 0.0, 0.4998], ["Ga", 0.6667, 0.3333, 0.4998], ["Ga", 0.8333, 0.6667, 0.4998], ["Ga", 0.8333, 0.1667, 0.4998], ["N", 0.1667, 0.6667, 0.4858], ["N", 0.3333, 1.0, 0.4858], ["N", 0.1667, 0.1667, 0.4858], ["N", 0.3333, 0.5, 0.4858], ["N", 0.5, 0.8333, 0.4858], ["N", 0.5, 0.3333, 0.4858], ["N", 0.6667, 0.6667, 0.4858], ["N", 0.8333, 1.0, 0.4858], ["N", 0.6667, 0.1667, 0.4858], ["N", 0.8333, 0.5, 0.4858], ["N", 0.0, 0.8333, 0.4858], ["N", 1.0, 0.3333, 0.4858], ["Ga", 0.1667, 0.6667, 0.443], ["Ga", 0.3333, 1.0, 0.443], ["Ga", 0.1667, 0.1667, 0.443], ["Ga", 0.3333, 0.5, 0.443], ["Ga", 0.5, 0.8333, 0.443], ["Ga", 0.5, 0.3333, 0.443], ["Ga", 0.6667, 0.6667, 0.443], ["Ga", 0.8333, 1.0, 0.443], ["Ga", 0.6667, 0.1667, 0.443], ["Ga", 0.8333, 0.5, 0.443], ["Ga", 0.0, 0.8333, 0.443], ["Ga", 1.0, 0.3333, 0.443], ["N", 0.0, 0.5, 0.4291], ["N", 0.1667, 0.8333, 0.4291], ["N", 0.0, 0.0, 0.4291], ["N", 0.1667, 0.3333, 0.4291], ["N", 0.3333, 0.6667, 0.4291], ["N", 0.3333, 0.1667, 0.4291], ["N", 0.5, 0.5, 0.4291], ["N", 0.6667, 0.8333, 0.4291], ["N", 0.5, 0.0, 0.4291], ["N", 0.6667, 0.3333, 0.4291], ["N", 0.8333, 0.6667, 0.4291], ["N", 0.8333, 0.1667, 0.4291], ["Ga", 0.0, 0.5, 0.3863], ["Ga", 0.1667, 0.8333, 0.3863], ["Ga", 0.0, 0.0, 0.3863], ["Ga", 0.1667, 0.3333, 0.3863], ["Ga", 0.3333, 0.6667, 0.3863], ["Ga", 0.3333, 0.1667, 0.3863], ["Ga", 0.5, 0.5, 0.3863], ["Ga", 0.6667, 0.8333, 0.3863], ["Ga", 0.5, 0.0, 0.3863], ["Ga", 0.6667, 0.3333, 0.3863], ["Ga", 0.8333, 0.6667, 0.3863], ["Ga", 0.8333, 0.1667, 0.3863], ["N", 0.1667, 0.6667, 0.3723], ["N", 0.3333, 1.0, 0.3723], ["N", 0.1667, 0.1667, 0.3723], ["N", 0.3333, 0.5, 0.3723], ["N", 0.5, 0.8333, 0.3723], ["N", 0.5, 0.3333, 0.3723], ["N", 0.6667, 0.6667, 0.3723], ["N", 0.8333, 1.0, 0.3723], ["N", 0.6667, 0.1667, 0.3723], ["N", 0.8333, 0.5, 0.3723], ["N", 0.0, 0.8333, 0.3723], ["N", 1.0, 0.3333, 0.3723], ["H", 0.3333, 1.0, 0.35], ["H", 0.1667, 0.1667, 0.35], ["H", 0.3333, 0.5, 0.35], ["H", 0.5, 0.8333, 0.35], ["H", 0.6667, 0.6667, 0.35], ["H", 0.6667, 0.1667, 0.35], ["H", 0.8333, 0.5, 0.35], ["H", 0.0, 0.8333, 0.35], ["H", 1.0, 0.3333, 0.35], ["Ga", 0.9966, 0.5004, 0.0014], ["Ga", 0.1638, 0.8307, 0.0004], ["Ga", 0.0015, 0.9979, 0.9985], ["Ga", 0.1652, 0.3321, 0.0006], ["Ga", 0.331, 0.6643, 0.0016], ["Ga", 0.3318, 0.1659, 0.9996], ["Ga", 0.4977, 0.498, 0.0014], ["Ga", 0.6654, 0.8294, 0.998], ["Ga", 0.5045, 0.004, 0.9971], ["Ga", 0.6674, 0.3329, 0.002], ["Ga", 0.8288, 0.6649, 0.0017], ["Ga", 0.8359, 0.168, 0.0011], ["N", 0.1648, 0.6663, 0.0151], ["N", 0.3346, 0.999, 0.0121], ["N", 0.1641, 0.1635, 0.0142], ["N", 0.3323, 0.4989, 0.0149], ["N", 0.5005, 0.8353, 0.0121], ["N", 0.4994, 0.3318, 0.0143], ["N", 0.6626, 0.665, 0.0149], ["N", 0.8332, 0.9974, 0.0123], ["N", 0.6671, 0.1652, 0.0146], ["N", 0.8315, 0.5003, 0.0156], ["N", 0.9977, 0.8311, 0.0142], ["N", 0.0009, 0.3354, 0.0143], ["Ga", 0.1663, 0.6668, 0.0572], ["Ga", 0.3342, 0.0001, 0.0558], ["Ga", 0.1662, 0.1658, 0.0565], ["Ga", 0.3332, 0.4997, 0.0572], ["Ga", 0.5008, 0.8345, 0.0558], ["Ga", 0.4998, 0.3331, 0.0569], ["Ga", 0.6661, 0.6667, 0.057], ["Ga", 0.8335, 0.999, 0.0559], ["Ga", 0.6663, 0.1659, 0.0569], ["Ga", 0.8333, 0.5002, 0.0575], ["Ga", 0.9999, 0.8334, 0.0567], ["Ga", 0.0005, 0.3339, 0.0569], ["N", 0.0, 0.5, 0.0708], ["N", 0.1667, 0.8333, 0.0708], ["N", 0.0, 0.0, 0.0708], ["N", 0.1667, 0.3333, 0.0708], ["N", 0.3333, 0.6667, 0.0708], ["N", 0.3333, 0.1667, 0.0708], ["N", 0.5, 0.5, 0.0708], ["N", 0.6667, 0.8333, 0.0708], ["N", 0.5, 0.0, 0.0708], ["N", 0.6667, 0.3333, 0.0708], ["N", 0.8333, 0.6667, 0.0708], ["N", 0.8333, 0.1667, 0.0708], ["Ga", 0.0, 0.5, 0.1136], ["Ga", 0.1667, 0.8333, 0.1136], ["Ga", 0.0, 0.0, 0.1136], ["Ga", 0.1667, 0.3333, 0.1136], ["Ga", 0.3333, 0.6667, 0.1136], ["Ga", 0.3333, 0.1667, 0.1136], ["Ga", 0.5, 0.5, 0.1136], ["Ga", 0.6667, 0.8333, 0.1136], ["Ga", 0.5, 0.0, 0.1136], ["Ga", 0.6667, 0.3333, 0.1136], ["Ga", 0.8333, 0.6667, 0.1136], ["Ga", 0.8333, 0.1667, 0.1136], ["N", 0.1667, 0.6667, 0.1276], ["N", 0.3333, 1.0, 0.1276], ["N", 0.1667, 0.1667, 0.1276], ["N", 0.3333, 0.5, 0.1276], ["N", 0.5, 0.8333, 0.1276], ["N", 0.5, 0.3333, 0.1276], ["N", 0.6667, 0.6667, 0.1276], ["N", 0.8333, 1.0, 0.1276], ["N", 0.6667, 0.1667, 0.1276], ["N", 0.8333, 0.5, 0.1276], ["N", 0.0, 0.8333, 0.1276], ["N", 1.0, 0.3333, 0.1276], ["Ga", 0.1667, 0.6667, 0.1703], ["Ga", 0.3333, 1.0, 0.1703], ["Ga", 0.1667, 0.1667, 0.1703], ["Ga", 0.3333, 0.5, 0.1703], ["Ga", 0.5, 0.8333, 0.1703], ["Ga", 0.5, 0.3333, 0.1703], ["Ga", 0.6667, 0.6667, 0.1703], ["Ga", 0.8333, 1.0, 0.1703], ["Ga", 0.6667, 0.1667, 0.1703], ["Ga", 0.8333, 0.5, 0.1703], ["Ga", 0.0, 0.8333, 0.1703], ["Ga", 1.0, 0.3333, 0.1703], ["N", 0.0, 0.5, 0.1843], ["N", 0.1667, 0.8333, 0.1843], ["N", 0.0, 0.0, 0.1843], ["N", 0.1667, 0.3333, 0.1843], ["N", 0.3333, 0.6667, 0.1843], ["N", 0.3333, 0.1667, 0.1843], ["N", 0.5, 0.5, 0.1843], ["N", 0.6667, 0.8333, 0.1843], ["N", 0.5, 0.0, 0.1843], ["N", 0.6667, 0.3333, 0.1843], ["N", 0.8333, 0.6667, 0.1843], ["N", 0.8333, 0.1667, 0.1843], ["Ga", 0.0, 0.5, 0.2271], ["Ga", 0.1667, 0.8333, 0.2271], ["Ga", 0.0, 0.0, 0.2271], ["Ga", 0.1667, 0.3333, 0.2271], ["Ga", 0.3333, 0.6667, 0.2271], ["Ga", 0.3333, 0.1667, 0.2271], ["Ga", 0.5, 0.5, 0.2271], ["Ga", 0.6667, 0.8333, 0.2271], ["Ga", 0.5, 0.0, 0.2271], ["Ga", 0.6667, 0.3333, 0.2271], ["Ga", 0.8333, 0.6667, 0.2271], ["Ga", 0.8333, 0.1667, 0.2271], ["N", 0.1667, 0.6667, 0.2411], ["N", 0.3333, 1.0, 0.2411], ["N", 0.1667, 0.1667, 0.2411], ["N", 0.3333, 0.5, 0.2411], ["N", 0.5, 0.8333, 0.2411], ["N", 0.5, 0.3333, 0.2411], ["N", 0.6667, 0.6667, 0.2411], ["N", 0.8333, 1.0, 0.2411], ["N", 0.6667, 0.1667, 0.2411], ["N", 0.8333, 0.5, 0.2411], ["N", 0.0, 0.8333, 0.2411], ["N", 1.0, 0.3333, 0.2411], ["H", 0.3333, 1.0, 0.2634], ["H", 0.1667, 0.1667, 0.2634], ["H", 0.3333, 0.5, 0.2634], ["H", 0.5, 0.8333, 0.2634], ["H", 0.6667, 0.6667, 0.2634], ["H", 0.6667, 0.1667, 0.2634], ["H", 0.8333, 0.5, 0.2634], ["H", 0.0, 0.8333, 0.2634], ["H", 1.0, 0.3333, 0.2634], ["O", 0.199, 0.3439, 0.7748], ["Ti", 0.123, 0.5237, 0.8718], ["O", 0.8118, 0.5485, 0.8622], ["O", 0.4186, 0.0589, 0.7547], ["Ti", 0.3144, 0.3216, 0.9425], ["O", 0.2887, 0.6427, 0.9624], ["O", 0.1037, 0.5039, 0.9105], ["Ti", 0.8282, 0.766, 0.7341], ["O", 0.1646, 0.8311, 0.6537], ["O", 0.4787, 0.5117, 0.6535], ["O", 0.8395, 0.0611, 0.8504], ["O", 0.2762, 0.3133, 0.8304], ["Ta", 0.2809, 0.2208, 0.865], ["O", 0.7939, 0.641, 0.9615], ["Ti", 0.9523, 0.7045, 0.8753], ["O", 0.775, 0.5881, 0.7449], ["O", 0.4591, 0.395, 0.7768], ["Ti", 0.8175, 0.5108, 0.9394], ["O", 0.6927, 0.133, 0.8267], ["O", 0.4905, 0.9931, 0.6542], ["O", 0.4575, 0.9762, 0.8721], ["O", 0.746, 0.1181, 0.9021], ["Ti", 0.7474, 0.4248, 0.7269], ["Ti", 0.6607, 0.4035, 0.8818], ["O", 0.4892, 0.3597, 0.8713], ["O", 0.0035, 0.4624, 0.7558], ["O", 0.6615, 0.8717, 0.8039], ["Ta", 0.0627, 0.102, 0.7644], ["O", 0.6371, 0.29, 0.6519], ["O", 0.0512, 0.0243, 0.656], ["O", 0.4532, 0.7965, 0.7], ["Ti", 0.783, 0.0549, 0.8051], ["O", 0.1222, 0.7083, 0.8652], ["O", 0.5041, 0.558, 0.8314], ["O", 0.3, 0.6007, 0.8065], ["O", 0.9432, 0.7937, 0.7014], ["Ti", 0.3517, 0.8606, 0.6795], ["O", 0.316, 0.0748, 0.8555], ["O", 0.0076, 0.1941, 0.7383], ["O", 0.244, 0.1126, 0.7718], ["O", 0.6736, 0.7799, 0.7285], ["Ta", 0.8985, 0.9355, 0.8666], ["O", 0.1775, 0.3278, 0.9609], ["O", 0.9831, 0.5249, 0.9612], ["O", 0.6444, 0.2418, 0.8649], ["O", 0.2859, 0.2731, 0.6959], ["O", 0.9391, 0.9067, 0.7598], ["Ti", 0.2377, 0.977, 0.7416], ["Ta", 0.7095, 0.1844, 0.9378], ["O", 0.1113, 0.3318, 0.6516], ["Ti", 0.4585, 0.4185, 0.6891], ["O", 0.1461, 0.8086, 0.9596], ["Ti", 0.1075, 0.3894, 0.7449], ["Ti", 0.4636, 0.235, 0.7757], ["O", 0.512, 0.6337, 0.9069], ["O", 0.4725, 0.7846, 0.8452], ["O", 0.9587, 0.8306, 0.8462], ["O", 0.7659, 0.3572, 0.9121], ["Ti", 0.5932, 0.0695, 0.7476], ["O", 0.3386, 0.1923, 0.96], ["Ti", 0.1188, 0.6336, 0.7345], ["Ta", 0.9971, 0.6873, 0.6777], ["O", 0.4922, 0.8651, 0.7589], ["Ti", 0.9925, 0.3596, 0.6735], ["O", 0.5495, 0.0474, 0.957], ["Ta", 0.4608, 0.7884, 0.8025], ["Ta", 0.2033, 0.0851, 0.6814], ["O", 0.4862, 0.639, 0.7741], ["Ti", 0.7949, 0.1978, 0.8647], ["Ti", 0.6743, 0.1818, 0.6746], ["O", 0.2882, 0.5404, 0.8675], ["O", 0.8574, 0.6534, 0.6508], ["O", 0.8031, 0.3145, 0.699], ["O", 0.8241, 0.1848, 0.6542], ["O", 0.0981, 0.4195, 0.705], ["O", 0.846, 0.1893, 0.9608], ["O", 0.4937, 0.2146, 0.8119], ["O", 0.1814, 0.7164, 0.6973], ["O", 0.7448, 0.1028, 0.7694], ["Ti", 0.5027, 0.0877, 0.838], ["O", 0.3009, 0.9886, 0.6999], ["O", 0.1937, 0.9617, 0.9074], ["Ti", 0.2803, 0.8945, 0.8824], ["O", 0.4803, 0.4888, 0.9597], ["O", 0.7013, 0.7883, 0.8663], ["O", 0.6411, 0.2815, 0.7541], ["O", 0.1322, 0.0448, 0.7227], ["O", 0.6536, 0.789, 0.9587], ["O", 0.9696, 0.1028, 0.7984], ["O", 0.3467, 0.6985, 0.6518], ["Ti", 0.485, 0.7097, 0.7389], ["O", 0.2634, 0.5978, 0.7416], ["O", 0.0001, 0.5135, 0.654], ["O", 0.9822, 0.6679, 0.9167], ["O", 0.6407, 0.8039, 0.6535], ["O", 0.2887, 0.7852, 0.9113], ["O", 0.4571, 0.5645, 0.7067], ["O", 0.9141, 0.8428, 0.9014], ["O", 0.4279, 0.9377, 0.8107], ["O", 0.6861, 0.53, 0.9147], ["O", 0.9396, 0.5615, 0.7106], ["Ta", 0.3579, 0.4592, 0.8007], ["O", 0.1511, 0.7961, 0.7524], ["Ti", 0.0508, 0.8739, 0.933], ["Ti", 0.4863, 0.688, 0.672], ["Ti", 0.6168, 0.6379, 0.9376], ["O", 0.0823, 0.0995, 0.8694], ["O", 0.3416, 0.1632, 0.6524], ["O", 0.6982, 0.3402, 0.962], ["O", 0.6027, 0.4036, 0.7041], ["Ta", 0.1619, 0.6518, 0.9382], ["O", 0.2781, 0.2848, 0.904], ["Ta", 0.5052, 0.6576, 0.8645], ["O", 0.5948, 0.0683, 0.7093], ["O", 0.9633, 0.3592, 0.8605], ["O", 0.0215, 0.9755, 0.9589]]}, "structure_after_r2scan": {"lattice_angstrom": [[9.567, 5.524, 0.0], [-9.567, 5.524, 0.0], [0.0, 0.0, 45.743]], "sites_fractional": [["Ga", 0.9974, 0.5017, 0.6127], ["Ga", 0.1652, 0.8355, 0.613], ["Ga", 0.0065, 0.0043, 0.6163], ["Ga", 0.1606, 0.3344, 0.6137], ["Ga", 0.3316, 0.67, 0.6115], ["Ga", 0.3353, 0.1694, 0.6132], ["Ga", 0.4971, 0.5006, 0.6125], ["Ga", 0.6658, 0.8329, 0.6136], ["Ga", 0.4981, 0.9997, 0.6135], ["Ga", 0.664, 0.3302, 0.6131], ["Ga", 0.8325, 0.6653, 0.6122], ["Ga", 0.8322, 0.168, 0.6132], ["N", 0.1642, 0.6683, 0.599], ["N", 0.3324, 0.001, 0.5994], ["N", 0.1677, 0.1705, 0.6], ["N", 0.3295, 0.5006, 0.5995], ["N", 0.5013, 0.8355, 0.5987], ["N", 0.5, 0.3361, 0.5993], ["N", 0.6659, 0.6664, 0.5994], ["N", 0.8367, 0.0008, 0.6016], ["N", 0.6645, 0.1633, 0.5988], ["N", 0.8298, 0.497, 0.5988], ["N", 0.9993, 0.8367, 0.5997], ["N", 0.9953, 0.3348, 0.5985], ["Ga", 0.166, 0.6668, 0.5564], ["Ga", 0.3335, 0.0001, 0.5568], ["Ga", 0.1665, 0.167, 0.5572], ["Ga", 0.3324, 0.4996, 0.5567], ["Ga", 0.5007, 0.8343, 0.5564], ["Ga", 0.5001, 0.3337, 0.5566], ["Ga", 0.6667, 0.6667, 0.5567], ["Ga", 0.8345, 0.0002, 0.5577], ["Ga", 0.6664, 0.166, 0.5566], ["Ga", 0.8328, 0.4991, 0.5565], ["Ga", 0.0002, 0.8345, 0.557], ["Ga", 0.9993, 0.3336, 0.5564], ["N", 0.0, 0.5, 0.5426], ["N", 0.1667, 0.8333, 0.5426], ["N", 0.0, 0.0, 0.5426], ["N", 0.1667, 0.3333, 0.5426], ["N", 0.3333, 0.6667, 0.5426], ["N", 0.3333, 0.1667, 0.5426], ["N", 0.5, 0.5, 0.5426], ["N", 0.6667, 0.8333, 0.5426], ["N", 0.5, 0.0, 0.5426], ["N", 0.6667, 0.3333, 0.5426], ["N", 0.8333, 0.6667, 0.5426], ["N", 0.8333, 0.1667, 0.5426], ["Ga", 0.0, 0.5, 0.4998], ["Ga", 0.1667, 0.8333, 0.4998], ["Ga", 0.0, 0.0, 0.4998], ["Ga", 0.1667, 0.3333, 0.4998], ["Ga", 0.3333, 0.6667, 0.4998], ["Ga", 0.3333, 0.1667, 0.4998], ["Ga", 0.5, 0.5, 0.4998], ["Ga", 0.6667, 0.8333, 0.4998], ["Ga", 0.5, 0.0, 0.4998], ["Ga", 0.6667, 0.3333, 0.4998], ["Ga", 0.8333, 0.6667, 0.4998], ["Ga", 0.8333, 0.1667, 0.4998], ["N", 0.1667, 0.6667, 0.4858], ["N", 0.3333, 1.0, 0.4858], ["N", 0.1667, 0.1667, 0.4858], ["N", 0.3333, 0.5, 0.4858], ["N", 0.5, 0.8333, 0.4858], ["N", 0.5, 0.3333, 0.4858], ["N", 0.6667, 0.6667, 0.4858], ["N", 0.8333, 1.0, 0.4858], ["N", 0.6667, 0.1667, 0.4858], ["N", 0.8333, 0.5, 0.4858], ["N", 0.0, 0.8333, 0.4858], ["N", 1.0, 0.3333, 0.4858], ["Ga", 0.1667, 0.6667, 0.443], ["Ga", 0.3333, 1.0, 0.443], ["Ga", 0.1667, 0.1667, 0.443], ["Ga", 0.3333, 0.5, 0.443], ["Ga", 0.5, 0.8333, 0.443], ["Ga", 0.5, 0.3333, 0.443], ["Ga", 0.6667, 0.6667, 0.443], ["Ga", 0.8333, 1.0, 0.443], ["Ga", 0.6667, 0.1667, 0.443], ["Ga", 0.8333, 0.5, 0.443], ["Ga", 0.0, 0.8333, 0.443], ["Ga", 1.0, 0.3333, 0.443], ["N", 0.0, 0.5, 0.4291], ["N", 0.1667, 0.8333, 0.4291], ["N", 0.0, 0.0, 0.4291], ["N", 0.1667, 0.3333, 0.4291], ["N", 0.3333, 0.6667, 0.4291], ["N", 0.3333, 0.1667, 0.4291], ["N", 0.5, 0.5, 0.4291], ["N", 0.6667, 0.8333, 0.4291], ["N", 0.5, 0.0, 0.4291], ["N", 0.6667, 0.3333, 0.4291], ["N", 0.8333, 0.6667, 0.4291], ["N", 0.8333, 0.1667, 0.4291], ["Ga", 0.0, 0.5, 0.3863], ["Ga", 0.1667, 0.8333, 0.3863], ["Ga", 0.0, 0.0, 0.3863], ["Ga", 0.1667, 0.3333, 0.3863], ["Ga", 0.3333, 0.6667, 0.3863], ["Ga", 0.3333, 0.1667, 0.3863], ["Ga", 0.5, 0.5, 0.3863], ["Ga", 0.6667, 0.8333, 0.3863], ["Ga", 0.5, 0.0, 0.3863], ["Ga", 0.6667, 0.3333, 0.3863], ["Ga", 0.8333, 0.6667, 0.3863], ["Ga", 0.8333, 0.1667, 0.3863], ["N", 0.1667, 0.6667, 0.3723], ["N", 0.3333, 1.0, 0.3723], ["N", 0.1667, 0.1667, 0.3723], ["N", 0.3333, 0.5, 0.3723], ["N", 0.5, 0.8333, 0.3723], ["N", 0.5, 0.3333, 0.3723], ["N", 0.6667, 0.6667, 0.3723], ["N", 0.8333, 1.0, 0.3723], ["N", 0.6667, 0.1667, 0.3723], ["N", 0.8333, 0.5, 0.3723], ["N", 0.0, 0.8333, 0.3723], ["N", 1.0, 0.3333, 0.3723], ["H", 0.3333, 1.0, 0.35], ["H", 0.1667, 0.1667, 0.35], ["H", 0.3333, 0.5, 0.35], ["H", 0.5, 0.8333, 0.35], ["H", 0.6667, 0.6667, 0.35], ["H", 0.6667, 0.1667, 0.35], ["H", 0.8333, 0.5, 0.35], ["H", 0.0, 0.8333, 0.35], ["H", 1.0, 0.3333, 0.35], ["Ga", 0.9992, 0.501, 0.0012], ["Ga", 0.1662, 0.8309, 0.0003], ["Ga", 0.0038, 0.9976, 0.9981], ["Ga", 0.1678, 0.3322, 0.0002], ["Ga", 0.3332, 0.6644, 0.0019], ["Ga", 0.3338, 0.1668, 0.9994], ["Ga", 0.5001, 0.4983, 0.0011], ["Ga", 0.6672, 0.8291, 0.9978], ["Ga", 0.5063, 0.0044, 0.9973], ["Ga", 0.6699, 0.3333, 0.0018], ["Ga", 0.8306, 0.6646, 0.0016], ["Ga", 0.8376, 0.1678, 0.0012], ["N", 0.1669, 0.6666, 0.0152], ["N", 0.3365, 0.9996, 0.0121], ["N", 0.166, 0.1637, 0.014], ["N", 0.3347, 0.4988, 0.0148], ["N", 0.5027, 0.8357, 0.0122], ["N", 0.5019, 0.3323, 0.0142], ["N", 0.6646, 0.665, 0.0149], ["N", 0.8353, 0.9972, 0.0122], ["N", 0.6693, 0.1656, 0.0147], ["N", 0.8341, 0.5004, 0.0155], ["N", 0.9998, 0.8311, 0.014], ["N", 0.0032, 0.3357, 0.0141], ["Ga", 0.1664, 0.6668, 0.0572], ["Ga", 0.3344, 0.0002, 0.0558], ["Ga", 0.1663, 0.1659, 0.0564], ["Ga", 0.3334, 0.4996, 0.0571], ["Ga", 0.5011, 0.8346, 0.0558], ["Ga", 0.5001, 0.3332, 0.0568], ["Ga", 0.6662, 0.6666, 0.057], ["Ga", 0.8338, 0.9989, 0.0558], ["Ga", 0.6665, 0.1661, 0.0569], ["Ga", 0.8335, 0.5003, 0.0574], ["Ga", 0.0001, 0.8334, 0.0566], ["Ga", 0.0008, 0.334, 0.0568], ["N", 0.0, 0.5, 0.0708], ["N", 0.1667, 0.8333, 0.0708], ["N", 0.0, 0.0, 0.0708], ["N", 0.1667, 0.3333, 0.0708], ["N", 0.3333, 0.6667, 0.0708], ["N", 0.3333, 0.1667, 0.0708], ["N", 0.5, 0.5, 0.0708], ["N", 0.6667, 0.8333, 0.0708], ["N", 0.5, 0.0, 0.0708], ["N", 0.6667, 0.3333, 0.0708], ["N", 0.8333, 0.6667, 0.0708], ["N", 0.8333, 0.1667, 0.0708], ["Ga", 0.0, 0.5, 0.1136], ["Ga", 0.1667, 0.8333, 0.1136], ["Ga", 0.0, 0.0, 0.1136], ["Ga", 0.1667, 0.3333, 0.1136], ["Ga", 0.3333, 0.6667, 0.1136], ["Ga", 0.3333, 0.1667, 0.1136], ["Ga", 0.5, 0.5, 0.1136], ["Ga", 0.6667, 0.8333, 0.1136], ["Ga", 0.5, 0.0, 0.1136], ["Ga", 0.6667, 0.3333, 0.1136], ["Ga", 0.8333, 0.6667, 0.1136], ["Ga", 0.8333, 0.1667, 0.1136], ["N", 0.1667, 0.6667, 0.1276], ["N", 0.3333, 1.0, 0.1276], ["N", 0.1667, 0.1667, 0.1276], ["N", 0.3333, 0.5, 0.1276], ["N", 0.5, 0.8333, 0.1276], ["N", 0.5, 0.3333, 0.1276], ["N", 0.6667, 0.6667, 0.1276], ["N", 0.8333, 1.0, 0.1276], ["N", 0.6667, 0.1667, 0.1276], ["N", 0.8333, 0.5, 0.1276], ["N", 0.0, 0.8333, 0.1276], ["N", 1.0, 0.3333, 0.1276], ["Ga", 0.1667, 0.6667, 0.1703], ["Ga", 0.3333, 1.0, 0.1703], ["Ga", 0.1667, 0.1667, 0.1703], ["Ga", 0.3333, 0.5, 0.1703], ["Ga", 0.5, 0.8333, 0.1703], ["Ga", 0.5, 0.3333, 0.1703], ["Ga", 0.6667, 0.6667, 0.1703], ["Ga", 0.8333, 1.0, 0.1703], ["Ga", 0.6667, 0.1667, 0.1703], ["Ga", 0.8333, 0.5, 0.1703], ["Ga", 0.0, 0.8333, 0.1703], ["Ga", 1.0, 0.3333, 0.1703], ["N", 0.0, 0.5, 0.1843], ["N", 0.1667, 0.8333, 0.1843], ["N", 0.0, 0.0, 0.1843], ["N", 0.1667, 0.3333, 0.1843], ["N", 0.3333, 0.6667, 0.1843], ["N", 0.3333, 0.1667, 0.1843], ["N", 0.5, 0.5, 0.1843], ["N", 0.6667, 0.8333, 0.1843], ["N", 0.5, 0.0, 0.1843], ["N", 0.6667, 0.3333, 0.1843], ["N", 0.8333, 0.6667, 0.1843], ["N", 0.8333, 0.1667, 0.1843], ["Ga", 0.0, 0.5, 0.2271], ["Ga", 0.1667, 0.8333, 0.2271], ["Ga", 0.0, 0.0, 0.2271], ["Ga", 0.1667, 0.3333, 0.2271], ["Ga", 0.3333, 0.6667, 0.2271], ["Ga", 0.3333, 0.1667, 0.2271], ["Ga", 0.5, 0.5, 0.2271], ["Ga", 0.6667, 0.8333, 0.2271], ["Ga", 0.5, 0.0, 0.2271], ["Ga", 0.6667, 0.3333, 0.2271], ["Ga", 0.8333, 0.6667, 0.2271], ["Ga", 0.8333, 0.1667, 0.2271], ["N", 0.1667, 0.6667, 0.2411], ["N", 0.3333, 1.0, 0.2411], ["N", 0.1667, 0.1667, 0.2411], ["N", 0.3333, 0.5, 0.2411], ["N", 0.5, 0.8333, 0.2411], ["N", 0.5, 0.3333, 0.2411], ["N", 0.6667, 0.6667, 0.2411], ["N", 0.8333, 1.0, 0.2411], ["N", 0.6667, 0.1667, 0.2411], ["N", 0.8333, 0.5, 0.2411], ["N", 0.0, 0.8333, 0.2411], ["N", 1.0, 0.3333, 0.2411], ["H", 0.3333, 1.0, 0.2634], ["H", 0.1667, 0.1667, 0.2634], ["H", 0.3333, 0.5, 0.2634], ["H", 0.5, 0.8333, 0.2634], ["H", 0.6667, 0.6667, 0.2634], ["H", 0.6667, 0.1667, 0.2634], ["H", 0.8333, 0.5, 0.2634], ["H", 0.0, 0.8333, 0.2634], ["H", 1.0, 0.3333, 0.2634], ["O", 0.2025, 0.3382, 0.7748], ["Ti", 0.1339, 0.5191, 0.8715], ["O", 0.8269, 0.546, 0.8618], ["O", 0.4234, 0.0553, 0.7542], ["Ti", 0.3208, 0.3235, 0.9421], ["O", 0.2938, 0.642, 0.9627], ["O", 0.1159, 0.5066, 0.9103], ["Ti", 0.8311, 0.7661, 0.7342], ["O", 0.1654, 0.8296, 0.6537], ["O", 0.4774, 0.51, 0.653], ["O", 0.8444, 0.0558, 0.8511], ["O", 0.286, 0.3097, 0.8298], ["Ta", 0.2899, 0.2201, 0.8648], ["O", 0.7972, 0.6377, 0.9617], ["Ti", 0.9659, 0.7032, 0.8747], ["O", 0.7754, 0.587, 0.7443], ["O", 0.4645, 0.3912, 0.7758], ["Ti", 0.8256, 0.5115, 0.9391], ["O", 0.7006, 0.1299, 0.8274], ["O", 0.491, 0.9925, 0.6543], ["O", 0.4695, 0.9742, 0.8718], ["O", 0.7512, 0.1176, 0.9026], ["Ti", 0.7459, 0.423, 0.7263], ["Ti", 0.671, 0.405, 0.8813], ["O", 0.4993, 0.3655, 0.8714], ["O", 0.0105, 0.4613, 0.7568], ["O", 0.6689, 0.8661, 0.8037], ["Ta", 0.0681, 0.101, 0.7645], ["O", 0.6396, 0.2893, 0.652], ["O", 0.0538, 0.024, 0.6562], ["O", 0.453, 0.7934, 0.6999], ["Ti", 0.7885, 0.0502, 0.8052], ["O", 0.1354, 0.706, 0.8657], ["O", 0.5132, 0.5536, 0.8299], ["O", 0.307, 0.5974, 0.806], ["O", 0.9467, 0.7929, 0.7018], ["Ti", 0.3512, 0.856, 0.6791], ["O", 0.3303, 0.0769, 0.8562], ["O", 0.0108, 0.192, 0.7386], ["O", 0.2486, 0.1089, 0.7719], ["O", 0.677, 0.7804, 0.7276], ["Ta", 0.9083, 0.9319, 0.8661], ["O", 0.1843, 0.3301, 0.9606], ["O", 0.9897, 0.5252, 0.961], ["O", 0.6537, 0.2431, 0.8646], ["O", 0.2834, 0.2715, 0.6972], ["O", 0.9414, 0.9038, 0.7602], ["Ti", 0.241, 0.9737, 0.7415], ["Ta", 0.7124, 0.1832, 0.938], ["O", 0.1143, 0.3332, 0.652], ["Ti", 0.4551, 0.4126, 0.6883], ["O", 0.1531, 0.8092, 0.9596], ["Ti", 0.1121, 0.387, 0.7451], ["Ti", 0.4693, 0.2314, 0.7752], ["O", 0.5178, 0.6301, 0.9067], ["O", 0.4801, 0.7766, 0.8455], ["O", 0.9709, 0.8277, 0.8459], ["O", 0.7714, 0.3574, 0.9122], ["Ti", 0.5977, 0.0646, 0.7475], ["O", 0.3435, 0.1937, 0.9598], ["Ti", 0.1208, 0.6279, 0.7341], ["Ta", 0.9977, 0.6847, 0.6777], ["O", 0.499, 0.8624, 0.7591], ["Ti", 0.9928, 0.3582, 0.6736], ["O", 0.5523, 0.0478, 0.9574], ["Ta", 0.4687, 0.7846, 0.8027], ["Ta", 0.2046, 0.084, 0.6818], ["O", 0.4917, 0.6348, 0.7733], ["Ti", 0.8023, 0.1947, 0.8652], ["Ti", 0.676, 0.1794, 0.6745], ["O", 0.2959, 0.5294, 0.8672], ["O", 0.8579, 0.6533, 0.6512], ["O", 0.8029, 0.3125, 0.6989], ["O", 0.8256, 0.1835, 0.6541], ["O", 0.0961, 0.4215, 0.7055], ["O", 0.8487, 0.1875, 0.9609], ["O", 0.5025, 0.2117, 0.8112], ["O", 0.1821, 0.7123, 0.6969], ["O", 0.7481, 0.0999, 0.7701], ["Ti", 0.5117, 0.086, 0.8378], ["O", 0.3018, 0.9864, 0.6996], ["O", 0.2029, 0.9615, 0.9072], ["Ti", 0.2929, 0.894, 0.8827], ["O", 0.4874, 0.4887, 0.9596], ["O", 0.7112, 0.7781, 0.8654], ["O", 0.645, 0.2795, 0.7534], ["O", 0.1355, 0.0439, 0.7231], ["O", 0.6585, 0.7878, 0.9587], ["O", 0.9746, 0.098, 0.7989], ["O", 0.3462, 0.6959, 0.6519], ["Ti", 0.4891, 0.7074, 0.7384], ["O", 0.2678, 0.5951, 0.7413], ["O", 0.9996, 0.5112, 0.654], ["O", 0.9923, 0.6701, 0.9169], ["O", 0.641, 0.8032, 0.6534], ["O", 0.3024, 0.7909, 0.9125], ["O", 0.4592, 0.5618, 0.7059], ["O", 0.9234, 0.8438, 0.9011], ["O", 0.4346, 0.933, 0.8112], ["O", 0.699, 0.5356, 0.9139], ["O", 0.9401, 0.5588, 0.7106], ["Ta", 0.3658, 0.4561, 0.8], ["O", 0.1548, 0.7922, 0.7516], ["Ti", 0.0598, 0.8752, 0.9328], ["Ti", 0.4873, 0.6856, 0.6718], ["Ti", 0.6236, 0.6377, 0.9373], ["O", 0.092, 0.0952, 0.8683], ["O", 0.3448, 0.1723, 0.6532], ["O", 0.7041, 0.3407, 0.962], ["O", 0.5981, 0.3968, 0.7037], ["Ta", 0.17, 0.6531, 0.9381], ["O", 0.2829, 0.2813, 0.9038], ["Ta", 0.516, 0.6497, 0.8639], ["O", 0.6005, 0.0634, 0.7093], ["O", 0.9719, 0.3553, 0.8611], ["O", 0.0271, 0.9746, 0.9588]]}, "definitions": "The barrier for holes is the channel's valence edge less the insulator's, and that for electrons is the insulator's conduction edge less the channel's. By our own rule, the glass's valence edge passes over one filled level for every 20 anions, which in oxides usually puts it 0.2 to 0.7 eV under the highest, and with nitrogen can put it further. Its conduction edge passes over up to as many empty levels that are spread over fewer than ten atoms.", "run_times": ["r²SCAN and HSE06 on the channel's crystal (4 atoms): 11 s on 16 vCPUs (Intel Xeon).", "melt, quench and vibrations of the glass with PET-MAD, 6 runs (104 atoms): 1,724 to 2,009 s each on 4 vCPUs (AMD EPYC).", "r²SCAN relaxation of the glass in the DFT code, 6 runs (104 atoms): 278 to 1,046 s each on 16 vCPUs (AMD EPYC, Intel Xeon).", "levels of the glass in the DFT code, once with HSE06 and twice with dielectric-dependent PBE0, 6 runs (104 atoms): 408 to 972 s each on 16 vCPUs (AMD EPYC, Intel Xeon).", "melt and quench of the insulator on the channel with PET-MAD, 10 runs (284 atoms): 554 to 1,378 s each on 16 vCPUs (AMD EPYC, Intel Xeon).", "r²SCAN relaxation of the stack in the DFT code, 10 runs (374 atoms): 378 to 1,864 s each on 16 vCPUs (Intel Xeon)."]}